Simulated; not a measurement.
{"formula": "Ni4ZnAl3", "space_group": "P4/mmm", "property": "optical response and colour of a metal", "method": {"name": "r²SCAN", "program": "dft", "known_error": "In our tests on 21 metals, its reflectance near 633 nm missed the measured one by 4 percentage points in the median, but by 19 to 28 in copper, TiN and AuAl₂, and in an earlier test by 38 in VN."}, "notes": ["The spectrum is that of independent particles, without local fields or spin–orbit coupling. The free electrons' damping isn't calculated, but taken as 0.1 eV. The transitions between bands are smeared by 0.1 eV, and their lifetimes, which would smooth peaks and dips, are left out.", "A reflectance is a flat surface's at normal incidence, and the colour is that of its mirror reflection in daylight. They and ε are means over polarisations. The film is free-standing and has that mean ε, and the sunlight is AM1.5G. The sphere is far smaller than the wavelength, and a value for a range is a mean over photon energy. The dip is the lowest clear local minimum from 390 to 750 nm, and its place is only rough.", "The lowest plasmon is taken as the first energy at which ε₁ rises through zero with an ε₂ under 2, or under 5 if that zero is sharp. The strongest peak of energy loss can lie far higher. Over 8 eV ε₁ often grazes zero, so the plasmon can be many eV wide, and another zero could have counted. Its energy hasn't been tested against measurement."], "values": {"unscreened_plasma_energy_of_free_electrons_eV": 6.48, "least_unscreened_plasma_energy_over_polarisations_eV": 5.99, "polarisation_of_plasmon_and_onset": "across c", "lowest_plasmon_eV": 17.8, "interband_onset_eV": null, "reflectance_percent": {"450 nm": 41, "550 nm": 40, "633 nm": 47, "650 nm": 50}, "permittivity_at_633_nm": {"ε1": -2.6, "ε2": 8.4}, "dip_in_reflectance": {"wavelength_nm": 490, "reflectance_percent": 38}, "interband_ε2": {"0.5 eV": 55, "0.75 eV": 15, "1 eV": 7.8, "1.25 eV": 7.6, "1.5 eV": 7.6, "2 eV": 8.0, "3 eV": 11, "5 eV": 8.8}, "plasmonic_quality_−ε1/ε2_at_633_nm": 0.31, "colour_CIELAB": {"L*": 70, "a*": 6, "b*": 1, "C*": 6}, "sunlight_absorbed_by_an_opaque_piece_percent": 37, "daylight_through_a_10_nm_film_percent": 44, "width_of_hyperbolic_range_eV": 0.0, "absorption_of_a_small_sphere_in_water_um2_per_um3": {"400 to 700 nm": 23, "700 to 1350 nm": 7.3}, "mean_interband_ε2_from_800_to_2500_nm": 14}, "structure": {"cell": {"a": 2.86, "c": 11.436}, "sites": [["Ni", "2g", 0, 0, 0.1273], ["Ni", "2g", 0, 0, 0.3745], ["Zn", "1c", 0.5, 0.5, 0], ["Al", "1d", 0.5, 0.5, 0.5], ["Al", "2h", 0.5, 0.5, 0.2488]], "relaxed_in": "r²SCAN", "starting_structure": "a calculated one from the Alexandria database"}, "ground_state": {"method": "r²SCAN", "program": "dft", "energy_above_hull_meV_per_atom": 1, "magnetic_order": "none"}, "notes_on_the_results": {"notes": ["The free electrons' plasma energy is 6.48 eV (6.7 across c and 6.0 along c). The plasmon is given for light polarised across c, where the crystal conducts best. That polarisation's ε₁ first rises through zero at 2.21 eV, but with an ε₂ of 9.0 that is too damped to count as a plasmon. The lowest zero that is sharp, or has little loss, is the plasmon at 17.80 eV.", "Up to 8 eV, the mean ε₂ of the transitions between bands has local peaks of 11 at 2.8 eV and 16 at 4.5 eV. For light polarised across c, the ε₂ of the transitions between bands is already over 1 at 0.3 eV, the lowest energy that is looked at, so no onset is given. A clear window, in which it stays under 1 just above the plasmon, is looked for only where the plasmon lies under 5 eV.", "Between 0.5 and 5 eV, a small sphere of it in water absorbs with its most prominent peak at 3.38 eV, where its cross-section for each volume is 39 μm² per μm³ and ε is −0.33 + 7.6i for the polarisation that absorbs most. By 5 eV that cross-section has risen further, to 56. The sphere's plasmon needs ε₁ near −3.5 and a small ε₂.", "From 2.96 eV to 3.11 eV, ε₁ is negative for one polarisation and positive for another, and that is the widest of several such stretches. But to count as hyperbolic it has to be larger in size than ε₂ in both, and no such range is 0.05 eV wide. Within that stretch it comes nearest at 3.07 eV, where ε is −0.65 + 10i across c and 0.72 + 11i along c."]}, "run_times": {"this_property": ["r²SCAN single point with independent-particle optics (8 atoms, 676 k-points, 51 empty bands, k·p interpolation between the k-points): 19 min on 4 vCPUs (AMD EPYC)."]}}